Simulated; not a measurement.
{"formula": "Ba2RhO5", "space_group": "Pnma", "property": "refractive index and optical absorption", "method": {"name": "r²SCAN by independent particles, moved to HSE06's gap, without excitons, local fields, phonons or spin–orbit coupling", "program": "dft", "known_error": "We have no test on magnets, and in our tests on 54 other crystals with direct gaps over 1.2 eV, it missed the refractive index measured below the gap by 3% on average."}, "notes": ["The onsets share the error of HSE06's gap. In our one test on a magnet of a 4d or 5d metal HSE06's gap was about 2 eV wider than the measured one, and in 44 magnetic insulators of 3d metals it missed by 0.7 eV on average.", "The remaining notes are on the crystal's structure and ground state.", "r²SCAN can choose the wrong magnetic order, or give one to a crystal that really has none."], "caution": "Some of these results are doubtful; see the notes after them.", "structure": {"cell": {"a": 7.322, "b": 5.683, "c": 11.484}, "sites": [["Ba", "4c", 0.019, 0.25, 0.2082], ["Ba", "4c", 0.33, 0.25, 0.9214], ["Rh", "4c", 0.3259, 0.25, 0.566], ["O", "4a", 0, 0, 0], ["O", "4c", 0.2066, 0.25, 0.4143], ["O", "4c", 0.4741, 0.25, 0.6983], ["O", "8d", 0.1777, 0.0083, 0.6205]], "relaxed_in": "r²SCAN", "starting_structure": "a calculated one from the Alexandria database"}, "values": {"refractive_index_at_long_wavelengths": 2.75, "electronic_permittivity": 7.55, "refractive_index_at_589_nm": 3.73, "refractive_index_at_589_nm_by_polarisation": {"along a": 3.63, "along b": 4.11, "along c": 3.43}, "birefringence_at_long_wavelengths": 0.097, "birefringence_at_589_nm": 0.684, "abbe_number": null, "onset_of_direct_absorption_at_1_per_μm_eV": 1.71, "onset_above_band_gap_eV": 0.09, "onset_of_direct_absorption_at_10_per_μm_eV": 1.88, "direct_absorption_at_589_nm_per_μm": 22, "efficiency_of_an_ideal_solar_cell_0.5_μm_thick_by_direct_absorption_percent": 27.4}, "ground_state": {"method": "r²SCAN", "program": "dft", "energy_above_hull_meV_per_atom": 13, "magnetic_order": "antiferromagnetic"}, "notes_on_the_results": {"notes": ["Every transition is moved up by 0.88 eV, which makes the least direct gap 1.64 eV, as in HSE06. The band gap in HSE06 is 1.61 eV, and without phonons nothing is absorbed between the two.", "The transition across r²SCAN's least direct gap is forbidden or nearly so: its Kane energy 2|p|²/m is under 0.01 eV. The first transition at that point whose mean Kane energy is 1 eV or more lies 2.96 eV higher.", "The polarisations' onsets lie close together: their spread, from where one reaches 1 per μm to where all do, is 0.05 eV.", "Up to 9 eV, the mean ε₂, smoothed by 0.1 eV, has peaks of 9.3 at 2.3 eV, 4.4 at 4.6 eV and 5.9 at 6.3 eV.", "Light of 589 nm lies above the direct gap, so the index there is the real part of a complex one, which we haven't tested and which can change fast with the wavelength. The mean index doesn't rise from 656 nm to 486, where it is 3.63 and 2.77, so it has no Abbe number.", "Sunlight (AM1.5G) offers 25.0 mA/cm² above the band gap of 1.61 eV, of which a film 500 nm thick on a mirror, with no reflection at its front, absorbs 22.7. With only the radiative loss of a perfect absorber with that gap, a film's efficiency would be 27.4%. That is as uncertain as the absorption near the edge.", "The shift exceeds the gap that it corrects, so the strength of the absorption near the edge is uncertain. Where that absorption is strong, the index is uncertain too, even at long wavelengths. In a magnet one shift for all transitions is crude, and those within an ion's own shell, which colour many such crystals, are missing. Its magnetic order, with its orbitals, has less symmetry than the given structure, and so adds to any difference between polarisations. Domains, or warmth, would average that part out.", "The order of its spins splits polarisations that the given structure makes alike, so the spread of the onsets is unsure, and the birefringence may owe something to that order.", "The remaining notes are on the crystal's structure and ground state.", "Without a U, the gap in r²SCAN of a compound with moments on an open d shell can be several times too narrow.", "The ground state leaves out spin–orbit coupling, which is strong on Rh, and can change or remove the moments, and with them the order and any gap."]}, "run_times": {"this_property": ["HSE06 single point with band energies (64 atoms, 6 k-points, bands at 7 k-points, spin-polarised): 3.3 min on 32 vCPUs (Intel Xeon).", "r²SCAN single point with independent-particle optics (64 atoms, 48 k-points, 24-point k-mesh for the optics, 587 bands, k·p interpolation between the k-points, spin-polarised): 7.2 min on 16 vCPUs (Intel Xeon).", "r²SCAN single point with independent-particle optics (64 atoms, 48 k-points, 1 k-point for the optics, 202 empty bands, spin-polarised): 3.1 min on 16 vCPUs (Intel Xeon).", "Together these used 4.5 vCPU-hours."]}}